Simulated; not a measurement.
{"material": "amorphous As₃₇Ag₅S₅₈", "nominal_atomic_percent": {"Ag": 5.0, "As": 37.0, "S": 58.0}, "how_its_cells_were_made": "The learned potential PET-MAD-S 1.6 cooled 6 melts of about 100 atoms (starting temperature 1100 to 1400 K) at 12 to 15 K/ps, under 1 GPa and with its pressure corrected to DFT's, to 45% of their starting temperature, and then to 300 K in a few ps. VASP, in r²SCAN+rVV10 without spin, then relaxed each glass's atoms and volume at 0 K. The melts were cooled under a load, which was chosen to bring six trial glasses near their measured densities. So fast a quench leaves more disorder than a real glass has, and the composition may really crystallise or unmix.", "cell": "Number 5 of 6. One cell's values scatter about the glass's.", "atoms_in_the_cell": {"Ag": 5, "As": 37, "S": 58}, "structure": {"method": "A learned potential's quench, last relaxed in r²SCAN+rVV10 by our DFT code.", "cubic_cell_side_angstrom": 13.692, "positions_angstrom": {"Ag": [[2.61, 12.79, 12.22], [7.57, 2.78, 4.12], [7.97, 2.95, 10.23], [12.16, 9.45, 10.65], [9.87, 6.98, 9.09]], "As": [[9.81, 5.46, 5.15], [1.91, 9.48, 10.35], [0.83, 8.96, 5.24], [5.39, 10.45, 10.31], [2.39, 1.81, 4.29], [10.31, 10.37, 7.8], [4.46, 6.82, 13.6], [12.73, 1.95, 11.48], [2.5, 8.2, 2.17], [13.42, 11.59, 2.92], [5.45, 1.63, 13.53], [12.59, 11.79, 9.31], [0.85, 13.17, 6.52], [8.2, 11.55, 7.88], [3.79, 12.04, 7.59], [3.63, 13.12, 1.64], [10.51, 9.71, 2.95], [0.51, 6.81, 7.62], [0.3, 4.04, 0.4], [11.15, 5.63, 12.65], [12.71, 4.71, 9.39], [2.44, 4.95, 5.06], [9.58, 8.35, 6.55], [5.35, 12.53, 4.32], [11.03, 4.09, 2.56], [7.32, 5.89, 7.05], [6.04, 8.42, 2.59], [0.7, 0.88, 8.66], [3.44, 2.55, 10.42], [10.33, 12.8, 1.26], [10.97, 0.19, 9.18], [13.15, 0.39, 3.35], [8.86, 2.02, 0.67], [12.49, 6.78, 10.88], [7.19, 9.58, 13.25], [7.99, 6.2, 12.53], [0.89, 6.8, 12.2]], "S": [[9.86, 7.42, 13.17], [0.72, 12.88, 10.17], [8.67, 5.41, 10.57], [10.66, 6.23, 3.21], [6.06, 10.65, 5.37], [3.35, 11.84, 3.54], [8.89, 13.03, 9.42], [12.75, 0.51, 5.62], [0.44, 9.72, 12.0], [11.17, 0.27, 11.45], [8.94, 8.97, 4.43], [12.65, 5.91, 0.7], [2.89, 1.35, 8.57], [5.4, 3.18, 9.38], [6.17, 6.49, 1.39], [3.77, 3.13, 5.51], [1.17, 3.64, 3.68], [9.45, 0.61, 6.2], [7.52, 1.21, 2.21], [7.47, 5.35, 4.8], [3.53, 10.44, 11.69], [4.69, 13.59, 6.2], [10.37, 3.35, 4.66], [9.91, 9.34, 9.75], [6.74, 7.98, 11.71], [12.79, 7.8, 6.11], [12.26, 11.65, 0.99], [4.41, 10.17, 6.47], [6.71, 11.36, 11.91], [1.08, 4.46, 12.01], [7.37, 8.2, 7.04], [10.93, 0.55, 2.93], [4.46, 0.85, 11.56], [2.76, 6.12, 1.3], [2.37, 7.22, 10.49], [5.05, 5.7, 7.24], [4.21, 3.48, 0.3], [5.32, 9.82, 0.91], [5.3, 12.44, 9.25], [2.22, 8.04, 6.77], [0.82, 7.46, 3.49], [11.38, 5.46, 7.84], [7.31, 2.58, 12.64], [11.83, 10.83, 4.41], [4.72, 4.84, 12.52], [1.18, 4.74, 6.96], [7.75, 1.79, 6.66], [12.36, 2.44, 13.65], [1.61, 13.11, 0.82], [9.07, 4.17, 1.41], [8.64, 12.53, 5.79], [3.94, 1.49, 2.68], [9.01, 11.33, 2.36], [8.62, 3.17, 7.82], [13.64, 11.28, 7.38], [4.13, 8.13, 3.75], [5.05, 5.21, 9.22], [11.27, 3.25, 10.33]]}}, "density": {"method": "The volume that VASP's r²SCAN+rVV10 gave after the learned potential's quench.", "known_error": "It was about 4% under the measured density in 32 chalcogenide glasses and films.", "g_per_cm3": 3.35}, "thermal_conductivity": {"method": "Calculated by the harmonic theory of Allen and Feldman, in r²SCAN+rVV10 without spin, by our plane-wave PAW DFT code. That relaxed the cell's atoms again at its volume, to 0.003 eV/Å, and found its force constants by perturbation theory, at 420 eV and Γ. They were interpolated to 4×4×4 wavevectors. The long-ranged forces of the Born charges are left out in this cell, where the filled and empty levels at that k-point, which may be a defect's, lie within 0.5 eV, and the levels there are smeared by 0.05 eV. A mode's diffusivity sums its couplings to the others by the heat flux, and we gave that sum's delta function a Gaussian's standard deviation of 0.54 meV, which is four spacings of the lower half of the modes. The modes have Bose–Einstein statistics, and the structure is frozen at every temperature. Anharmonicity, the long free paths of sound waves, any electrons' heat and a film's interfaces are left out.", "known_error": "It usually reads low, and it failed its check on changes. For about 35 chalcogenide glasses and films at room temperature, it gave a median of about 0.75 of the measured value, and 0.6 to 1.15 for eight in ten. Most bulk selenides read about 0.7, as did Ge₂Sb₂Te₅, the best-measured film, while one laboratory's films and two Te-rich glasses mostly read high. It followed the changes among bulk Ge–Ga–Se glasses, but among like tellurides it did worse than assuming none. Other temperatures are unchecked, and many such glasses soften or crystallise below 600 K.", "at_300_k_w_per_m_k": 0.179, "along_x_y_and_z_at_300_k_w_per_m_k": [0.165, 0.194, 0.177], "by_temperature_w_per_m_k": {"100 K": 0.154, "150 K": 0.167, "200 K": 0.173, "250 K": 0.177, "300 K": 0.179, "400 K": 0.181, "500 K": 0.182, "600 K": 0.183}}, "run_times": ["r²SCAN+rVV10 relaxation, perturbation theory and Allen–Feldman sums in our DFT code (100 atoms): 2,252 s on 16 vCPUs (AMD EPYC)."]}